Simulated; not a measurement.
{"formula": "Ti4Mo3Ni", "space_group": "Pmmm", "property": "Bader charges", "method": {"name": "r²SCAN, with Bader's analysis of the density", "program": "our DFT code", "known_error": "In our tests on over 100 crystals, our DFT code's and VASP's mean charges of an element differed by 0.01 e in the median, and by about 0.3 e at most, in perchlorates, where our DFT code's match a calculation with all the electrons."}, "notes": ["Sites are numbered by element in the order of the structure's list, and are given only where an element's atoms differ by 0.05 e or more.", "A Bader charge is not an oxidation state: in a salt it's usually smaller, and in an alloy it also counts how the atoms share the space.", "Our own script averages the atoms' charges, and gives any maximum of the density on a bond between two like atoms of a non-metal or metalloid to those atoms.", "Electrons between the atoms, as in an electride, count as an atom's unless the density has a maximum there."], "values": {"mean_charges_e": {"Ti": 1.13, "Mo": -1.08, "Ni": -1.29}, "charges_of_unlike_sites_e": {"Ti1": 1.1, "Ti2": 1.14, "Ti3": 1.15}, "mean_basin_volumes_Å3": {"Ti": 10.4, "Mo": 20.6, "Ni": 17.6}}, "structure": {"cell": {"a": 3.134, "b": 4.447, "c": 8.669}, "sites": [["Ti", "1a", 0, 0, 0], ["Ti", "1c", 0, 0, 0.5], ["Ti", "2r", 0, 0.5, 0.2566], ["Mo", "1f", 0.5, 0.5, 0], ["Mo", "2s", 0.5, 0, 0.2564], ["Ni", "1h", 0.5, 0.5, 0.5]], "relaxed_in": "r²SCAN", "starting_structure": "a calculated one from the Alexandria database"}, "ground_state": {"method": "r²SCAN", "program": "our DFT code", "energy_above_hull_meV_per_atom": 62, "magnetic_order": "none"}, "run_times": {"this_property": ["Our DFT code, r²SCAN single point with Bader charges (8 atoms, 704 k-points): 40 s on 4 vCPUs (AMD EPYC)."]}}